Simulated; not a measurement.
{"formula": "Rb2EuMgSb2", "space_group": "P-4m2", "property": "Mössbauer parameters", "of": {"nucleus": "121Sb"}, "method": {"name": "r²SCAN+rVV10", "program": "dft", "known_error": "In our tests its isomer shifts missed 16 measured ones by 0.5 mm/s on average, and its quadrupole couplings missed 83 measured ones of various elements, three of them Sb's, by 10% in the median."}, "notes": ["The parameters are for atoms at rest. Velocities are for the γ ray of 37.13 keV. The coupling is eQVzz, for the ground level's tabulated quadrupole moment Q of −543 mb (Stone, IAEA, INDC(NDS)-0833, 2021).", "The hyperfine field rests on the calculated magnetic order, leaves out its orbital and dipolar parts, and isn't given as a value. At Sb in Pd₂MnSb it was 15% too large (Phys. Rev. C 13, OSTI 7362589).", "The isomer shift is against InSb, from the density at the nucleus by a straight line that is fitted to the measured shifts of 16 sites. In our tests that line put InSb itself at +0.47 mm/s, and not at zero. How well it ranks similar crystals hasn't been tested.", "Spin–orbit coupling is left out, which can move the gradients at and beside Eu and Sb. In our tests it moved some heavy elements' by next to nothing, and Bi's in Bi₂Se₃ by over half.", "The gradients are those of the magnetic state, whose order, uneven filling of the orbitals or slight distortion can give a site a gradient or an asymmetry that the structure's symmetry forbids.", "The remaining notes are on the crystal's structure and ground state.", "r²SCAN can make the volume of a compound of divalent Eu 5% too small.", "r²SCAN puts europium's filled 4f states too high, so the real gap may be much wider than r²SCAN's.", "The ground state's two gaps alone don't show whether spin–orbit coupling has inverted the bands.", "With spin–orbit coupling a gap in r²SCAN+rVV10 is usually too narrow, unless the bands are inverted, so it needn't be nearer the real one than the gap without.", "r²SCAN+rVV10 can choose the wrong magnetic order, or give one to a crystal that really has none."], "values": {"sites": {"Sb": {"isomer_shift_mm_per_s": 0.94, "quadrupole_coupling_mm_per_s": 9.38, "Vzz_1e21_V_per_m2": -21.4, "asymmetry": 0.68, "Vzz_axis": "at right angles to c", "contact_hyperfine_field_T": null}}}, "structure": {"cell": {"a": 5.161, "c": 8.558}, "sites": [["Rb", "2g", 0, 0.5, 0.3595], ["Eu", "1a", 0, 0, 0], ["Mg", "1b", 0.5, 0.5, 0], ["Sb", "2g", 0, 0.5, 0.7981]], "relaxed_in": "r²SCAN+rVV10", "starting_structure": "a calculated one from the Open Quantum Materials Database"}, "ground_state": {"method": "r²SCAN+rVV10", "program": "dft", "energy_above_hull_meV_per_atom": 19, "magnetic_order": "antiferromagnetic"}, "notes_on_the_results": {"notes": ["At Sb the calculation gives a contact hyperfine field of zero.", "By Löwdin's projections, Sb's valence shell holds 1.65 s and 4.40 p electrons, of which the p orbital along the axis of Vzz holds 1.52 electrons, and the two across it 1.44 each on average. These counts move charge from anions to cations, so they compare only between sites with like neighbours, and to about 0.03 electron. In our tests an imbalance of under 0.2 electron followed the gradient poorly. In a few test crystals an s electron was worth about −19 mm/s of shift, and a p electron +1."]}, "run_times": {"this_property": ["r²SCAN+rVV10 single point with electric field gradients (12 atoms, 96 k-points, spin-polarised): 16 s on 16 vCPUs (AMD EPYC).", "r²SCAN+rVV10 single point (12 atoms, 96 k-points, spin-polarised): 28 s on 16 vCPUs (Intel Xeon).", "Together these used 12 vCPU-minutes."]}}